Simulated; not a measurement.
{"formula": "La2AgSn", "space_group": "Fm-3m", "property": "Mössbauer parameters", "of": {"nucleus": "119Sn"}, "method": {"name": "r²SCAN", "program": "dft", "known_error": "In our tests its isomer shifts missed 27 measured ones by 0.12 mm/s on average, and its splittings were typically a quarter off, and too large for tin(II)."}, "notes": ["The parameters are for atoms at rest. Velocities are for the γ ray of 23.87 keV.", "The hyperfine field rests on the calculated magnetic order, leaves out its orbital and dipolar parts, and isn't given as a value. At Sb in Pd₂MnSb it was 15% too large (Phys. Rev. C 13, OSTI 7362589).", "The isomer shift is against CaSnO₃ or SnO₂, from the density at the nucleus by a straight line that is fitted to the measured shifts of 27 sites. How well it ranks similar crystals hasn't been tested.", "The values leave out spin–orbit coupling."], "caution": "The crystal's structure or ground state is in some doubt; see the notes after the results.", "structure": {"cell": {"a": 7.796}, "sites": [["La", "8c", 0.25, 0.25, 0.25], ["Ag", "4a", 0, 0, 0], ["Sn", "4b", 0.5, 0.5, 0.5]], "relaxed_in": "r²SCAN", "starting_structure": "a calculated one from the Materials Project"}, "values": {"sites": {"Sn": {"isomer_shift_mm_per_s": 1.98, "quadrupole_splitting_mm_per_s": 0, "contact_hyperfine_field_T": null}}}, "ground_state": {"method": "r²SCAN", "program": "dft", "energy_above_hull_meV_per_atom": 56, "magnetic_order": "ferromagnetic"}, "notes_on_the_results": {"notes": ["At Sn the calculation gives a contact hyperfine field of −1.7 T, counted as positive along the crystal's net spin moment.", "By Löwdin's projections, Sn's valence shell holds 1.41 s and 3.13 p electrons. These counts move charge from anions to cations, so they compare only between sites with like neighbours, and to about 0.03 electron. In a few test crystals an s electron was worth about +3.6 mm/s of shift, and a p electron −0.4.", "The remaining notes are on the crystal's structure and ground state.", "DFT often gives a metal weak moments that the real one lacks, so this one's may not be real."]}, "run_times": {"this_property": ["r²SCAN single point with electric field gradients (4 atoms, 20×20×20 k-mesh, spin-polarised): 40 s on 16 vCPUs (AMD EPYC).", "r²SCAN single point with electric field gradients (4 atoms, 15×15×15 k-mesh, spin-polarised): 46 s on 4 vCPUs (AMD EPYC).", "r²SCAN single point (4 atoms, 12×12×12 k-mesh, spin-polarised): 47 s on 4 vCPUs (AMD EPYC).", "Together these used 17 vCPU-minutes."]}}